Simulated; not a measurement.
{"formula": "La2Zn3Sn6", "space_group": "Cmcm", "property": "Mössbauer parameters", "of": {"nucleus": "119Sn"}, "method": {"name": "r²SCAN", "program": "dft", "known_error": "In our tests its isomer shifts missed 27 measured ones by 0.12 mm/s on average, and its splittings were typically a quarter off, and too large for tin(II)."}, "notes": ["The parameters are for atoms at rest. Velocities are for the γ ray of 23.87 keV. The splitting has the sign of eQVzz, for the excited level's tabulated quadrupole moment Q of −132 mb (Stone, IAEA, INDC(NDS)-0833, 2021). A site's number counts its element's sites in the structure's order.", "The isomer shift is against CaSnO₃ or SnO₂, from the density at the nucleus by a straight line that is fitted to the measured shifts of 27 sites. How well it ranks similar crystals hasn't been tested.", "Spin–orbit coupling is left out, which can move the gradients at and beside Sn. In our tests it moved some heavy elements' by next to nothing, and Bi's in Bi₂Se₃ by over half."], "structure": {"cell": {"a": 6.47, "b": 26.336, "c": 6.477}, "sites": [["La", "4c", 0, 0.0988, 0.25], ["La", "4c", 0, 0.3999, 0.25], ["Zn", "4c", 0, 0.8487, 0.25], ["Zn", "8e", 0.2773, 0, 0], ["Sn", "4c", 0, 0.5673, 0.25], ["Sn", "4c", 0, 0.9486, 0.25], ["Sn", "16h", 0.2282, 0.3038, 0.5224]], "relaxed_in": "r²SCAN", "starting_structure": "a guess, made by putting other elements into another crystal's structure, and relaxing or resizing it with learned potentials"}, "values": {"sites": {"Sn1": {"isomer_shift_mm_per_s": 2.06, "quadrupole_splitting_mm_per_s": -0.81, "Vzz_1e21_V_per_m2": 8.91, "asymmetry": 0.77, "Vzz_axis": "along b"}, "Sn2": {"isomer_shift_mm_per_s": 1.74, "quadrupole_splitting_mm_per_s": 0.31, "Vzz_1e21_V_per_m2": -3.58, "asymmetry": 0.48, "Vzz_axis": "along c"}, "Sn3": {"isomer_shift_mm_per_s": 2.15, "quadrupole_splitting_mm_per_s": 0.79, "Vzz_1e21_V_per_m2": -9.49, "asymmetry": 0.24, "Vzz_axis": "at 55° to its shortest bond (to Zn)"}}, "mean_isomer_shift_mm_per_s": 2.07}, "ground_state": {"method": "r²SCAN", "program": "dft", "energy_above_hull_meV_per_atom": 0, "magnetic_order": "none"}, "notes_on_the_results": {"notes": ["By Löwdin's projections, Sn1's valence shell holds 1.53 s and 3.37 p electrons, of which the p orbital along the axis of Vzz holds 1.10 electrons, and the two across it 1.14 each on average; Sn2's valence shell holds 1.54 s and 3.67 p electrons, of which the p orbital along the axis of Vzz holds 1.23 electrons, and the two across it 1.22 each on average; Sn3's valence shell holds 1.46 s and 2.72 p electrons, of which the p orbital along the axis of Vzz holds 0.98 electrons, and the two across it 0.87 each on average. These counts move charge from anions to cations, so they compare only between sites with like neighbours, and to about 0.03 electron. In our tests an imbalance of under 0.2 electron followed the gradient poorly. In a few test crystals an s electron was worth about +3.6 mm/s of shift, and a p electron −0.4."]}, "run_times": {"this_property": ["r²SCAN single point with electric field gradients, 2 runs (22 atoms): 41 s (384 k-points) and 57 s (160 k-points) on 16 vCPUs.", "r²SCAN single point (22 atoms, 160 k-points): 80 s on 16 vCPUs (Intel Xeon).", "Together these used 47 vCPU-minutes."]}}